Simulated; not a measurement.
{"formula": "V3Cr", "space_group": "R-3m", "property": "altermagnetism and spin splitting", "method": {"name": "r²SCAN", "program": "dft", "known_error": "Its classing of a given order agreed with a second analysis for all 137 antiferromagnets in our tests, so it is as sure as the calculated order and structure."}, "notes": ["The remaining notes are on the crystal's structure and ground state.", "r²SCAN puts the magnetic metals Cr, Fe and Co too low in energy beside many of their compounds, so one that has been made can seem unstable, most of all where that element is among its competing phases.", "r²SCAN can give a metal moments that are too large, or that the real one lacks, and can choose the wrong order."], "caution": "The crystal's structure or ground state is in some doubt; see the notes after the results.", "structure": {"cell": {"a": 4.081, "c": 10.854}, "sites": [["V", "3a", 0, 0, 0], ["V", "6c", 0, 0, 0.2508], ["Cr", "3b", 0, 0, 0.5]], "relaxed_in": "r²SCAN", "starting_structure": "a calculated one from the Alexandria database"}, "values": {"is_altermagnet": false, "largest_spin_moment_within_a_sphere_μB": 1.71}, "ground_state": {"method": "r²SCAN", "program": "dft", "energy_above_hull_meV_per_atom": 13, "magnetic_order": "antiferromagnetic"}, "notes_on_the_results": {"notes": ["In the calculated order, spins are opposed in all of the Cr–V2 pairs at 2.53 Å and in none at 2.71 Å. An element's sites are numbered as they come in the structure. The real crystal's pattern can be another.", "It isn't an altermagnet, since a translation takes one spin's atoms to the other's, which makes the two spins' bands the same at every k-point. None of the orders that were searched is one.", "The remaining notes are on the crystal's structure and ground state.", "The crystal's relaxation began in space group Fm-3m with 4 atoms in the primitive cell, and didn't keep that symmetry.", "Against the structure on which the magnetic orders were first compared, the lowest one's relaxation strains the crystal by up to 6.1%."]}}